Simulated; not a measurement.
{"material": "ZrO2 with Gd on 6.25% of the cation sites and F on 3.12% of the anion sites, stress-free", "wanted": "its permittivity, stiffness and piezoelectric constants", "series": ["Fluorite oxides with 2 Gd on cation sites and 2 F on anion sites, in a cell of 32 formula units, stress-free: the host changes", "ZrO2 with 2 X on cation sites and 2 F on anion sites, in a cell of 32 formula units, stress-free: the element X changes", "ZrO2 with n Gd on cation sites and n F on anion sites, in a cell of 32 formula units, stress-free: the number n changes"], "method": "Plane-wave PAW DFT in our DFT code, at 0 K, in a neutral periodic cell of 32 formula units, Zr30Gd2O62F2, with a smooth cutoff centred at 570 eV (510 in HSE06). Structures were searched with the learned potential PET-MAD, and relaxed on the forces of r²SCAN+rVV10. The cations are in one fixed quasi-random arrangement. Vacancies and guest anions are on the lowest sites that a search of each stress-free phase found. The search for the tetragonal phase leans against forms in which Hf and Zr lose their eighth bond, so such a form can lie lower. The cell's edges are relaxed and its angles held, but for the monoclinic one. The 4f shell of Gd is held in the core. Values in r²SCAN, PBEsol, LDA and HSE06 are each relaxed again in that functional, on its own lattice. Gaps are between the last filled and the first empty level on four k-points that include Γ, after a search for lower electronic states. Optical permittivities and Born charges are by perturbation theory, on k-points that our DFT code refines. The ions' harmonic response, the stiffness and the Berry phases are by finite differences on the k-point (¼, ¼, ¼), and in HSE06 on those four points.", "definitions": "Permittivities are relative and at fixed strain, stiffnesses are at fixed field, and piezoelectric constants are the proper ones. All are those of one domain, with no part from moving walls, hopping defects or a change of phase. Axes 1, 2 and 3 are x, y and z, which lie along or near each cell's a, b and c. In the polar phase a is the long axis, and c points along the polarisation as counted from the fluorite structure. The tetragonal phase has a cell like the fluorite's, and its fourfold axis is that of its largest shift, which is usually a. d33f is along c, with the plane across it clamped. A mean is a third of the trace. The effective polar frequency is that at which one vibration with all the Born charges' strength would give the ions' part of the permittivity. The shifts are means along axis 3, for a field or a strain along it, and linearity is tested only there. Coordinations are Hoppe's effective ones.", "known_errors": ["Mean errors of r²SCAN+rVV10 against measurements at room temperature, with marks that were set beforehand: monoclinic and polar fluorites' static permittivity, 17% on 4 values (mark 25%); bulk yttria-stabilised zirconia's static permittivity, 21% on 4 values (mark 20%) and 44% on 1 change with doping, which misses; doped tetragonal and cubic films' static permittivity, 41% on 6 values (mark 25%), which misses; yttria-stabilised zirconia's optical permittivity, 9% on 1 value (mark 10%).", "For HfO2 and its alloys alone, the sizes were off by these amounts: static permittivity −31 to +145% (8 values).", "For ZrO2 and its alloys alone, the sizes were off by these amounts: static permittivity −11 to +27% (6 values); optical permittivity +9% (1 value).", "Laboratories differ by up to about half on these permittivities. Stiffnesses, piezoelectric constants, strained films and uncompensated vacancies weren't checked against measurements.", "Against denser k-meshes, in one or two doped cells, the semilocal permittivities, stiffnesses and e33 moved by 0.2% at most, and the shears' e by under 2%, but the one k-point splits tetragonal HfO2's two equal principal values by up to 6%.", "In 16 polar cells VASP, along our DFT code's patterns of shifts, differed on average by 2.9% in the ions' part of ε33, 3.7% in e33 and 0.6% in C33.", "In 3 doped hafnias, the standard deviation between two or three quasi-random arrangements was 0 to 2% in the monoclinic phase's mean static permittivity, 1 to 5% in the polar one's, 18 to 39% in the tetragonal one's and 7 to 43% in e33.", "In 5 doped zirconias, the standard deviation between two or three quasi-random arrangements was 0 to 1% in the monoclinic phase's mean static permittivity, 1 to 10% in the polar one's, 2 to 7% in the tetragonal one's and 3 to 32% in e33."], "phases": {"polar orthorhombic (Pca2₁)": {"mean_static_permittivity": {"r²SCAN+rVV10": 24.7, "r²SCAN": 25.5, "PBEsol": 26.0, "LDA": 24.2, "HSE06": 24.6}, "static_permittivity_11_22_33": {"r²SCAN+rVV10": [20.8, 26.3, 27.0], "r²SCAN": [21.3, 27.4, 27.9], "PBEsol": [22.0, 28.2, 27.7], "LDA": [20.6, 26.1, 25.9], "HSE06": [20.5, 26.3, 26.9]}, "mean_optical_permittivity": {"r²SCAN+rVV10": 4.94, "r²SCAN": 4.92, "PBEsol": 5.38, "LDA": 5.36, "HSE06": 4.58}, "e33_C_per_m2": {"r²SCAN+rVV10": -1.58, "r²SCAN": -1.4, "PBEsol": -1.46, "LDA": -1.67, "HSE06": -1.32}, "e31_C_per_m2": {"r²SCAN+rVV10": -1.58, "r²SCAN": -1.83, "PBEsol": -1.47, "LDA": -1.1, "HSE06": -1.93}, "e32_C_per_m2": {"r²SCAN+rVV10": -1.75, "r²SCAN": -1.73, "PBEsol": -1.63, "LDA": -1.56, "HSE06": -1.65}, "e15_C_per_m2": {"r²SCAN+rVV10": -0.23, "r²SCAN": -0.29, "PBEsol": -0.24, "LDA": -0.15, "HSE06": -0.31}, "e24_C_per_m2": {"r²SCAN+rVV10": 0.76, "r²SCAN": 0.76, "PBEsol": 0.8, "LDA": 0.81, "HSE06": 0.67}, "d33_pm_per_V": {"r²SCAN+rVV10": -2.6, "r²SCAN": -1.9, "PBEsol": -2.4, "LDA": -3.4, "HSE06": -1.6}, "d31_pm_per_V": {"r²SCAN+rVV10": -2.5, "r²SCAN": -3.9, "PBEsol": -2.4, "LDA": -0.6, "HSE06": -4.5}, "d32_pm_per_V": {"r²SCAN+rVV10": -2.8, "r²SCAN": -2.6, "PBEsol": -2.7, "LDA": -2.6, "HSE06": -2.2}, "d15_pm_per_V": {"r²SCAN+rVV10": -2.8, "r²SCAN": -3.7, "PBEsol": -3.0, "LDA": -1.7, "HSE06": -4.2}, "d24_pm_per_V": {"r²SCAN+rVV10": 9.2, "r²SCAN": 9.4, "PBEsol": 10.4, "LDA": 9.9, "HSE06": 8.0}, "d33f_pm_per_V": {"r²SCAN+rVV10": -4.34, "r²SCAN": -3.82, "PBEsol": -4.1, "LDA": -4.55, "HSE06": -3.45}, "C11_C22_C33_GPa": {"r²SCAN+rVV10": [355, 377, 368], "r²SCAN": [333, 375, 372], "PBEsol": [345, 365, 358], "LDA": [382, 385, 370], "HSE06": [328, 389, 387]}, "C23_C13_C12_GPa": {"r²SCAN+rVV10": [127, 109, 142], "r²SCAN": [126, 101, 131], "PBEsol": [126, 111, 141], "LDA": [135, 128, 162], "HSE06": [130, 98, 129]}, "C44_C55_C66_GPa": {"r²SCAN+rVV10": [82, 82, 117], "r²SCAN": [81, 76, 112], "PBEsol": [77, 78, 111], "LDA": [82, 86, 121], "HSE06": [84, 75, 112]}, "Hill_bulk_and_shear_moduli_GPa": {"r²SCAN+rVV10": [206, 103], "r²SCAN": [199, 100], "PBEsol": [203, 97], "LDA": [220, 104], "HSE06": [201, 101]}, "gap_eV": {"r²SCAN+rVV10": 4.42, "r²SCAN": 4.43, "PBEsol": 3.88, "LDA": 3.9, "HSE06": 5.58}, "lattice_constants_A": {"r²SCAN+rVV10": [5.293, 5.088, 5.113], "r²SCAN": [5.309, 5.099, 5.127], "PBEsol": [5.278, 5.077, 5.1], "LDA": [5.232, 5.042, 5.06], "HSE06": [5.293, 5.085, 5.113]}, "what_explains_them_in_r²SCAN+rVV10": {"volume_per_cation_site_A3": 34.42, "density_g_per_cm3": 6.153, "by_element": {"Gd": {"coordination": 6.9, "bond_A": 2.289, "bader_charge_e": 2.22, "mean_born_charge_e": 4.07, "shift_against_O_pm_per_MV_per_cm": 1.09, "shift_against_O_pm_per_percent_of_strain": -1.93}, "Zr": {"coordination": 6.7, "bond_A": 2.147, "bader_charge_e": 2.69, "mean_born_charge_e": 5.34, "shift_against_O_pm_per_MV_per_cm": 0.91, "shift_against_O_pm_per_percent_of_strain": -1.12}, "O": {"coordination": 3.4, "bond_A": 2.15, "bader_charge_e": -1.35, "mean_born_charge_e": -2.67}, "F": {"coordination": 2.9, "bond_A": 2.23, "bader_charge_e": -0.82, "mean_born_charge_e": -1.56, "shift_against_O_pm_per_MV_per_cm": -0.48, "shift_against_O_pm_per_percent_of_strain": 1.17}}, "largest_shear_stress_that_the_held_shape_leaves_GPa": 0.6, "anions'_mean_polar_shift_A": 0.279, "vacancies'_and_guest_anions'_sites": [{"what": "F", "bonded_sites": ["Gd", "Zr", "Zr"], "nearest_dopant_A": 2.2}, {"what": "F", "bonded_sites": ["Gd", "Zr", "Zr"], "nearest_dopant_A": 2.0}], "effective_polar_frequency_per_cm": 300, "ions'_part_of_the_permittivity_33": {"linear": 22.1, "between fields of ±1 MV/cm": 22.1}, "with_the_ions_clamped": {"e33_C_per_m2": 0.62, "C33_GPa": 416}, "ions'_part_of_e33_C_per_m2": {"linear": -2.2, "between strains of ±0.5%": -2.21}}}, "tetragonal (P4₂/nmc)": {"mean_static_permittivity": {"r²SCAN+rVV10": 44.9, "r²SCAN": 52.9, "PBEsol": 47.6, "LDA": 37.5, "HSE06": 49.3}, "static_permittivity's_principal_values": {"r²SCAN+rVV10": [19.4, 56.0, 59.3], "r²SCAN": [19.2, 66.6, 72.8], "PBEsol": [20.9, 59.4, 62.6], "LDA": [21.7, 44.3, 46.5], "HSE06": [19.5, 61.8, 66.7]}, "mean_optical_permittivity": {"r²SCAN+rVV10": 4.98, "r²SCAN": 4.95, "PBEsol": 5.44, "LDA": 5.46, "HSE06": 4.63}, "Hill_bulk_and_shear_moduli_GPa": {"r²SCAN+rVV10": [189, 73]}, "gap_eV": {"r²SCAN+rVV10": 4.59, "r²SCAN": 4.6, "PBEsol": 4.03, "LDA": 4.0, "HSE06": 5.75}, "lattice_constants_A": {"r²SCAN+rVV10": [5.217, 5.107, 5.116], "r²SCAN": [5.243, 5.119, 5.126], "PBEsol": [5.195, 5.094, 5.103], "LDA": [5.126, 5.054, 5.065], "HSE06": [5.221, 5.103, 5.11]}, "share_of_Hf_and_Zr_with_eight_bonds_of_those_that_vacancies_allow": {"r²SCAN+rVV10": 0.9, "r²SCAN": 0.9, "PBEsol": 0.9, "LDA": 0.9, "HSE06": 0.9}, "what_explains_them_in_r²SCAN+rVV10": {"volume_per_cation_site_A3": 34.07, "density_g_per_cm3": 6.215, "by_element": {"Gd": {"coordination": 7.7, "bond_A": 2.336, "bader_charge_e": 2.23, "mean_born_charge_e": 4.06, "shift_against_O_pm_per_MV_per_cm": 1.33}, "Zr": {"coordination": 6.6, "bond_A": 2.153, "bader_charge_e": 2.7, "mean_born_charge_e": 5.41, "shift_against_O_pm_per_MV_per_cm": 2.24}, "O": {"coordination": 3.3, "bond_A": 2.16, "bader_charge_e": -1.35, "mean_born_charge_e": -2.7}, "F": {"coordination": 2.8, "bond_A": 2.229, "bader_charge_e": -0.81, "mean_born_charge_e": -1.59, "shift_against_O_pm_per_MV_per_cm": -0.67}}, "largest_shear_stress_that_the_held_shape_leaves_GPa": 0.3, "anions'_mean_tetragonal_shift_along_a_b_c_A": [0.26, 0.0, 0.05], "vacancies'_and_guest_anions'_sites": [{"what": "F", "bonded_sites": ["Gd", "Zr", "Zr", "Zr"], "nearest_dopant_A": 2.1}, {"what": "F", "bonded_sites": ["Zr", "Zr", "Zr", "Zr"], "nearest_dopant_A": 4.2}], "effective_polar_frequency_per_cm": 213, "ions'_part_of_the_permittivity_33": {"linear": 54.0, "between fields of ±1 MV/cm": 54.2}}}, "monoclinic (P2₁/c)": {"mean_static_permittivity": {"r²SCAN+rVV10": 19.5, "r²SCAN": 19.9, "PBEsol": 20.3, "LDA": 19.2, "HSE06": 19.2}, "static_permittivity's_principal_values": {"r²SCAN+rVV10": [16.1, 20.7, 21.8], "r²SCAN": [16.5, 21.0, 22.2], "PBEsol": [16.8, 21.4, 22.8], "LDA": [15.8, 20.2, 21.5], "HSE06": [16.2, 20.1, 21.3]}, "mean_optical_permittivity": {"r²SCAN+rVV10": 4.78, "r²SCAN": 4.74, "PBEsol": 5.18, "LDA": 5.17, "HSE06": 4.42}, "Hill_bulk_and_shear_moduli_GPa": {"r²SCAN+rVV10": [163, 87]}, "gap_eV": {"r²SCAN+rVV10": 4.22, "r²SCAN": 4.25, "PBEsol": 3.68, "LDA": 3.68, "HSE06": 5.4}, "lattice_constants_A": {"r²SCAN+rVV10": [5.321, 5.16, 5.244], "r²SCAN": [5.362, 5.185, 5.237], "PBEsol": [5.326, 5.16, 5.222], "LDA": [5.269, 5.117, 5.192], "HSE06": [5.354, 5.182, 5.211]}, "what_explains_them_in_r²SCAN+rVV10": {"angles_deg": [90.0, 90.0, 99.0], "volume_per_cation_site_A3": 35.55, "density_g_per_cm3": 5.957, "by_element": {"Gd": {"coordination": 6.9, "bond_A": 2.274, "bader_charge_e": 2.21, "mean_born_charge_e": 3.98, "shift_against_O_pm_per_MV_per_cm": 0.47}, "Zr": {"coordination": 6.7, "bond_A": 2.143, "bader_charge_e": 2.68, "mean_born_charge_e": 5.28, "shift_against_O_pm_per_MV_per_cm": 0.59}, "O": {"coordination": 3.4, "bond_A": 2.149, "bader_charge_e": -1.34, "mean_born_charge_e": -2.63}, "F": {"coordination": 2.9, "bond_A": 2.202, "bader_charge_e": -0.8, "mean_born_charge_e": -1.54, "shift_against_O_pm_per_MV_per_cm": -0.09}}, "vacancies'_and_guest_anions'_sites": [{"what": "F", "bonded_sites": ["Gd", "Zr", "Zr"], "nearest_dopant_A": 2.1}, {"what": "F", "bonded_sites": ["Gd", "Zr", "Zr"], "nearest_dopant_A": 2.1}], "effective_polar_frequency_per_cm": 342, "ions'_part_of_the_permittivity_33": {"linear": 15.8, "between fields of ±1 MV/cm": 15.8}}}}, "changes": {"from": "ZrO2, stress-free", "the polar phase's mean static permittivity": {"r²SCAN+rVV10": -0.3, "r²SCAN": -0.3, "PBEsol": -0.4, "LDA": -0.3, "HSE06": -0.2, "methods_agree_on_the_sign": "too close to tell"}, "the polar phase's e33, in C/m²": {"r²SCAN+rVV10": 0.08, "r²SCAN": 0.08, "PBEsol": 0.1, "LDA": 0.11, "HSE06": 0.09, "methods_agree_on_the_sign": "yes"}, "the polar phase's d33 with its plane clamped, in pm/V": {"r²SCAN+rVV10": 0.09, "r²SCAN": 0.08, "PBEsol": 0.19, "LDA": 0.21, "HSE06": 0.11, "methods_agree_on_the_sign": "yes"}, "the tetragonal phase's mean static permittivity": {"r²SCAN+rVV10": -3.8, "r²SCAN": -3.9, "PBEsol": -3.9, "LDA": -2.7, "HSE06": -3.0, "methods_agree_on_the_sign": "yes"}, "the monoclinic phase's mean static permittivity": {"r²SCAN+rVV10": -0.3, "r²SCAN": -0.2, "PBEsol": -0.3, "LDA": -0.3, "HSE06": 0.0, "methods_agree_on_the_sign": "too close to tell"}}, "r²SCAN+rVV10_structure_of_the_polar_phase": {"cell_A": [[10.586, 0.0, 0.0], [0.0, 10.175, 0.0], [0.0, 0.0, 10.225]], "fractional_positions": {"Gd": "0.9909 0.9931 0.0038; 0.7659 0.4849 0.7468", "Zr": "0.9849 0.9910 0.5009; 0.0168 0.7562 0.7490; 0.0167 0.7576 0.2501; 0.9853 0.4929 0.0017; 0.9847 0.4927 0.4949; 0.0237 0.2706 0.7469; 0.0152 0.2606 0.2508; 0.7545 0.9849 0.7439; 0.7655 0.9923 0.2531; 0.7372 0.7666 0.0095; 0.7348 0.7561 0.4958; 0.7648 0.4916 0.2486; 0.7351 0.2582 0.0022; 0.7350 0.2547 0.4973; 0.4830 0.9938 0.0004; 0.4829 0.9917 0.4976; 0.5049 0.7620 0.7474; 0.5138 0.7578 0.2481; 0.4857 0.4899 0.0027; 0.4864 0.4883 0.5014; 0.5149 0.2555 0.7505; 0.5148 0.2583 0.2500; 0.2615 0.9920 0.7506; 0.2652 0.9914 0.2507; 0.2361 0.7560 0.9992; 0.2336 0.7568 0.4995; 0.2698 0.4920 0.7510; 0.2669 0.4922 0.2525; 0.2341 0.2623 0.0044; 0.2352 0.2559 0.4994", "O": "0.8563 0.8595 0.8711; 0.8842 0.8551 0.6251; 0.8664 0.8571 0.3768; 0.8775 0.8492 0.1317; 0.9397 0.5941 0.8254; 0.8216 0.5921 0.5547; 0.9356 0.5881 0.3128; 0.8137 0.5898 0.0631; 0.8787 0.3399 0.8781; 0.8904 0.3517 0.6174; 0.8632 0.3571 0.3728; 0.8836 0.3610 0.1264; 0.8151 0.0865 0.5686; 0.9329 0.0920 0.3222; 0.8109 0.0962 0.0792; 0.6094 0.8898 0.8741; 0.6312 0.8864 0.6243; 0.6135 0.8916 0.3748; 0.6330 0.8977 0.1260; 0.5728 0.6509 0.5799; 0.6838 0.6613 0.3165; 0.5690 0.6601 0.0685; 0.6116 0.3864 0.8781; 0.6287 0.3804 0.6172; 0.6153 0.3937 0.3719; 0.6336 0.3936 0.1253; 0.6863 0.1539 0.8231; 0.5691 0.1485 0.5761; 0.6793 0.1574 0.3233; 0.5634 0.1607 0.0713; 0.3635 0.8573 0.8730; 0.3827 0.8565 0.6230; 0.3636 0.8553 0.3730; 0.3869 0.8577 0.1228; 0.4405 0.5905 0.8227; 0.3212 0.5919 0.5723; 0.4350 0.5913 0.3225; 0.3201 0.5920 0.0733; 0.3660 0.3568 0.8752; 0.3847 0.3540 0.6252; 0.3660 0.3561 0.3755; 0.3837 0.3568 0.1263; 0.4294 0.0907 0.8211; 0.3168 0.0905 0.5720; 0.4320 0.0914 0.3223; 0.3149 0.0912 0.0716; 0.1198 0.8861 0.8675; 0.1349 0.8932 0.6216; 0.1146 0.8927 0.3747; 0.1414 0.8865 0.1291; 0.1891 0.6572 0.8190; 0.0690 0.6573 0.5709; 0.1826 0.6568 0.3237; 0.0671 0.6616 0.0690; 0.1216 0.3980 0.8752; 0.1370 0.3937 0.6259; 0.1167 0.3919 0.3758; 0.1358 0.4028 0.1267; 0.1736 0.1545 0.8285; 0.0696 0.1572 0.5743; 0.1829 0.1576 0.3237; 0.0709 0.1754 0.0783", "F": "0.9326 0.0887 0.8000; 0.6824 0.6703 0.8239"}}, "run_times": ["one phase's search with PET-MAD, and its r²SCAN+rVV10 relaxations in our DFT code, 6 runs (96 atoms): 649 to 2,166 s each on 8 vCPUs (AMD EPYC, Intel Xeon).", "r²SCAN+rVV10 relaxations and responses to fields and strains, for 3 phases, in our DFT code (96 atoms): 5,148 s on 16 vCPUs (AMD EPYC 9755).", "the phases relaxed again in r²SCAN, in our DFT code, with steps from PET-MAD (96 atoms): 134 s on 8 vCPUs (AMD EPYC).", "r²SCAN relaxations and responses to fields and strains, for 3 phases, in our DFT code (96 atoms): 1,974 s on 16 vCPUs (Intel Xeon).", "the phases relaxed again in PBEsol, in our DFT code, with steps from PET-MAD (96 atoms): 182 s on 8 vCPUs (Intel Xeon).", "PBEsol relaxations and responses to fields and strains, for 3 phases, in our DFT code (96 atoms): 2,078 s on 16 vCPUs (Intel Xeon).", "the phases relaxed again in LDA, in our DFT code, with steps from PET-MAD (96 atoms): 285 s on 8 vCPUs (Intel Xeon).", "LDA relaxations and responses to fields and strains, for 3 phases, in our DFT code (96 atoms): 1,027 s on 16 vCPUs (AMD EPYC).", "HSE06 relaxations and responses to fields and strains, for 3 phases, in our DFT code (96 atoms): 23,477 s on 16 vCPUs (Intel Xeon)."]}